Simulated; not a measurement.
{"formula": "Ba", "space_group": "Im-3m", "property": "relaxed structure and ground state", "method": {"name": "PBEsol", "program": "dft", "in_general": "The crystal is relaxed with density functional theory in a plane-wave PAW code, using PBEsol, a GGA functional, with spin. DFT starts from a learned potential's guess (PET-MAD or PET-OMat) where that lies near the starting structure, and from the starting structure too where the guess goes far. A few collinear magnetic orders are tried wherever a moment survives, and the relaxation keeps the starting symmetry unless such an order lowers it. All this is at 0 K, for perfectly ordered crystals, without zero-point energy, spin–orbit coupling, a Hubbard U or long-range dispersion forces."}, "values": {"volume_Å3_per_atom": 58.13, "density_g_per_cm3": 3.92, "formation_energy_eV_per_atom": 0.0, "band_gap_eV": 0.0, "magnetic_order": "none"}, "structure": {"cell": {"a": 4.881}, "sites": [["Ba", "2a", 0, 0, 0]], "relaxed_in": "PBEsol", "starting_structure": "a measured one from the Crystallography Open Database", "before_relaxation": {"space_group": "Im-3m", "cell": {"a": 5.025}, "sites": [["Ba", "2a", 0, 0, 0]]}}, "measured": ["Measured at 300 K: a = 5.025 Å (Wyckoff, Crystal Structures, volume 1, 1963; COD 9008529). The relaxed volume is 8.3% smaller."], "notes_on_the_results": {"notes": ["Relaxed Ba: space group Im-3m, 1 atom in the primitive cell, 58.13 Å³ per atom, 3.92 g/cm³", "Neighbours: Ba has 14 Ba (8 at 4.23 and 6 at 4.88 Å).", "Formation energy: 0.000 eV per atom, from bcc Ba (space group Im-3m).", "Magnetism: no moments survive from a start with parallel spins.", "Band gap (PBEsol): none, so it is a metal. The density of states at the Fermi level, averaged over about 0.1 eV, is 1.20 per eV per atom."]}, "run_times": {"this_calculation": ["PBEsol single point (1 atom, 6×6×6 k-mesh, spin-polarised): 1 s on 4 vCPUs (AMD EPYC).", "PBEsol relaxation, 2 runs (1 atom): 4 s (16×16×16 k-mesh, 4 steps) and 7 s (12×12×12 k-mesh, 5 steps) on 4 vCPUs.", "PBEsol single point with band energies (1 atom, 9×9×9 k-mesh, bands at 145 k-points): 1 s on 4 vCPUs (AMD EPYC).", "Together these used 52 vCPU-seconds."]}}